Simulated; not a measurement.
{"formula": "Sc6TaO12", "space_group": "R-3", "property": "phonon spectrum", "method": {"name": "harmonic phonons by finite displacements in r²SCAN", "program": "The DFT code for the forces and phonopy 4.13 for the interpolation, with our own scripts for the force constants and sums", "known_error": "In our tests on crystals that r²SCAN makes magnetic metals, the highest optical frequency at Γ, without any longitudinal shift, was typically 4% from the measured one and at worst 19% (12 crystals), but it gave a stable ferromagnet (hcp Co) a large imaginary mode in two programs."}, "notes": ["The force constants are from frozen waves at 4 distinct wavevectors, on a superlattice that is at least 12 Å across.", "The electrons are smeared by 0.15 eV, which weakens any anomaly that comes from the Fermi surface.", "The sums over the modes are given whether or not the crystal survives to each temperature, and leave out anharmonicity, thermal expansion, the electrons' part and the spins' part.", "The k-points can move a metal's low modes far: in our tests a denser mesh raised one by half in one metal, and made a large imaginary one real in another.", "The spectrum is that of this magnetic state, and weak moments that the real metal lacks could hide an instability.", "An instability that the Fermi surface causes between the calculated wavevectors could be missed, as could a weak one to a uniform strain.", "The Debye temperature is that of a Debye spectrum with the same mean frequency, and can lie far from the usual one, which rests on the sound waves.", "The dispersion's lines are in the reciprocal axes of the conventional cell, and run from Γ up to the wave that doubles the primitive cell. A point with * is interpolated, which is least sure for the lowest branches, and can make a real mode imaginary.", "Wavevectors q are in the reciprocal axes of the conventional cell. After ≡ comes the shortest equivalent one.", "The values leave out spin–orbit coupling.", "The remaining notes are on the crystal's structure and ground state.", "r²SCAN can give a metal moments that are too large, or that the real one lacks, and can choose the wrong order."], "caution": "Some of these results are doubtful; see the notes after them.", "values": {"has_imaginary_modes": false, "highest_frequency_cm-1": 778, "optical_frequencies_at_gamma_cm-1": [117, 117, 131, 152, 156, 156, 164, 167, 167, 203, 224, 224, 233, 233, 254, 259, 269, 269, 285, 285, 289, 307, 307, 319, 319, 326, 341, 357, 357, 362, 371, 371, 388, 397, 397, 408, 433, 433, 435, 451, 451, 468, 511, 532, 541, 541, 575, 575, 583, 595, 595, 645, 645, 778], "frequencies_at_zone_boundary_cm-1": {"q = (0, 1/2, 1) ≡ (1/2, 1/2, 0)": [55, 74, 93, 105, 114, 126, 150, 150, 152, 156, 174, 206, 209, 219, 220, 239, 241, 246, 249, 262, 268, 273, 276, 291, 301, 307, 311, 321, 321, 332, 333, 346, 358, 363, 372, 373, 394, 402, 419, 420, 439, 458, 467, 473, 482, 487, 490, 530, 555, 556, 565, 574, 596, 598, 632, 651, 768], "q = (0, 0, 3/2) ≡ (0, 1, 1/2)": [71, 76, 76, 109, 109, 110, 110, 168, 168, 187, 187, 198, 198, 218, 218, 222, 251, 251, 254, 254, 257, 258, 281, 281, 290, 295, 303, 303, 316, 322, 327, 327, 370, 370, 381, 391, 411, 411, 415, 429, 429, 438, 455, 455, 507, 511, 519, 546, 546, 555, 555, 572, 596, 596, 640, 640, 759], "q = (1/2, 0, 1/2)": [79, 86, 90, 102, 119, 122, 138, 147, 158, 162, 184, 190, 191, 213, 213, 227, 240, 241, 253, 266, 280, 285, 290, 294, 300, 301, 310, 322, 330, 336, 348, 353, 361, 371, 376, 385, 385, 399, 413, 422, 427, 441, 461, 468, 486, 489, 506, 514, 541, 553, 564, 585, 599, 622, 623, 652, 775]}, "dispersion_cm-1": {"(ζ, 0, 0)": {"ζ = 0": [0, 0, 0, 117, 117, 131, 152, 156, 156, 164, 167, 167, 203, 224, 224, 233, 233, 254, 259, 269, 269, 285, 285, 289, 307, 307, 319, 319, 326, 341, 357, 357, 362, 371, 371, 388, 397, 397, 408, 433, 433, 435, 451, 451, 468, 511, 532, 541, 541, 575, 575, 583, 595, 595, 645, 645, 778], "ζ = 3/4*": [67, 83, 91, 107, 111, 123, 133, 136, 159, 172, 175, 199, 211, 218, 222, 237, 243, 249, 254, 263, 265, 271, 285, 289, 302, 304, 308, 312, 328, 331, 333, 337, 352, 364, 370, 380, 403, 407, 412, 431, 434, 445, 457, 469, 477, 504, 511, 525, 542, 556, 567, 573, 592, 607, 633, 650, 768], "ζ = 3/2": [55, 74, 93, 105, 114, 126, 150, 150, 152, 156, 174, 206, 209, 219, 220, 239, 241, 246, 249, 262, 268, 273, 276, 291, 301, 307, 311, 321, 321, 332, 333, 346, 358, 363, 372, 373, 394, 402, 419, 420, 439, 458, 467, 473, 482, 487, 490, 530, 555, 556, 565, 574, 596, 598, 632, 651, 768]}, "(ζ, ζ, 0)": {"ζ = 0": [0, 0, 0, 117, 117, 131, 152, 156, 156, 164, 167, 167, 203, 224, 224, 233, 233, 254, 259, 269, 269, 285, 285, 289, 307, 307, 319, 319, 326, 341, 357, 357, 362, 371, 371, 388, 397, 397, 408, 433, 433, 435, 451, 451, 468, 511, 532, 541, 541, 575, 575, 583, 595, 595, 645, 645, 778], "ζ = 1/3*": [48, 77, 83, 106, 109, 129, 143, 149, 160, 166, 177, 186, 214, 216, 221, 230, 236, 248, 253, 259, 270, 278, 281, 293, 296, 303, 315, 318, 323, 337, 344, 350, 360, 369, 374, 384, 392, 405, 409, 418, 437, 454, 466, 469, 471, 483, 506, 532, 546, 556, 573, 577, 589, 620, 626, 651, 770], "ζ = 1/2": [55, 74, 93, 105, 114, 126, 150, 150, 152, 156, 174, 206, 209, 219, 220, 239, 241, 246, 249, 262, 268, 273, 276, 291, 301, 307, 311, 321, 321, 332, 333, 346, 358, 363, 372, 373, 394, 402, 419, 420, 439, 458, 467, 473, 482, 487, 490, 530, 555, 556, 565, 574, 596, 598, 632, 651, 768]}, "(0, 0, ζ)": {"ζ = 0": [0, 0, 0, 117, 117, 131, 152, 156, 156, 164, 167, 167, 203, 224, 224, 233, 233, 254, 259, 269, 269, 285, 285, 289, 307, 307, 319, 319, 326, 341, 357, 357, 362, 371, 371, 388, 397, 397, 408, 433, 433, 435, 451, 451, 468, 511, 532, 541, 541, 575, 575, 583, 595, 595, 645, 645, 778], "ζ = 3/4*": [87, 87, 101, 114, 115, 115, 134, 149, 149, 170, 170, 199, 199, 206, 225, 238, 241, 241, 261, 261, 275, 278, 278, 306, 306, 311, 319, 319, 327, 337, 339, 339, 352, 352, 355, 381, 402, 402, 408, 426, 426, 441, 463, 463, 479, 502, 526, 526, 530, 560, 566, 566, 594, 594, 644, 644, 773], "ζ = 3/2": [71, 76, 76, 109, 109, 110, 110, 168, 168, 187, 187, 198, 198, 218, 218, 222, 251, 251, 254, 254, 257, 258, 281, 281, 290, 295, 303, 303, 316, 322, 327, 327, 370, 370, 381, 391, 411, 411, 415, 429, 429, 438, 455, 455, 507, 511, 519, 546, 546, 555, 555, 572, 596, 596, 640, 640, 759]}}, "density_of_states": {"bin_width_cm-1": 40, "percent_of_modes": [0, 3, 6, 6, 6, 8, 9, 10, 9, 8, 7, 7, 4, 5, 6, 3, 2, 0, 0, 2]}, "mean_frequency_cm-1": 343, "mean_frequency_by_element_cm-1": {"Sc": 240, "Ta": 124, "O": 413}, "debye_temperature_of_the_mean_frequency_K": 658, "widest_gap_cm-1": 106, "branch_groups": [{"branches": 56, "range_cm-1": [0, 653], "kinetic_energy_percent": {"O": 63, "Sc": 32}}, {"branches": 1, "range_cm-1": [759, 778], "kinetic_energy_percent": {"O": 100}}], "zero_point_energy_meV_per_atom": 63.8, "vibrational_free_energy_meV_per_atom": {"50 K": 64, "100 K": 62, "200 K": 54, "298 K": 38, "600 K": -47, "1000 K": -216}, "vibrational_entropy_J_per_K_mol_atoms": {"50 K": 1.0, "100 K": 4.1, "200 K": 12.0, "298 K": 19.0, "600 K": 34.2, "1000 K": 46.4}, "isochoric_heat_capacity_J_per_K_mol_atoms": {"50 K": 2.3, "100 K": 7.3, "200 K": 15.5, "298 K": 19.5, "600 K": 23.3, "1000 K": 24.3}, "isochoric_specific_heat_at_298_K_J_per_g_K": 0.577, "mean_on_site_force_constant_N_per_m": {"Sc": 177, "Ta": 220, "O": 183}, "rms_displacement_along_one_axis_at_298_K_Å": {"Sc": 0.079, "Ta": 0.069, "O": 0.087}, "rms_displacement_along_one_axis_at_0_K_Å": {"Sc": 0.044, "Ta": 0.03, "O": 0.057}, "rms_displacement_by_axis_at_298_K_Å": {"Sc": {"c": 0.075, "perpendicular to c": 0.081}, "Ta": {"c": 0.066, "perpendicular to c": 0.071}, "O": {"c": 0.082, "perpendicular to c": 0.089}}}, "structure": {"cell": {"a": 9.285, "c": 8.728}, "sites": [["Sc", "18f", 0.035, 0.2513, 0.642], ["Ta", "3a", 0, 0, 0], ["O", "18f", 0.0257, 0.1928, 0.8801], ["O", "18f", 0.0258, 0.2146, 0.394]], "relaxed_in": "r²SCAN", "starting_structure": "a calculated one from the Alexandria database"}, "ground_state": {"method": "r²SCAN", "program": "dft", "energy_above_hull_meV_per_atom": 67, "magnetic_order": "ferromagnetic", "kind_of_order_is_decided_in_this_method": false}, "notes_on_the_results": {"notes": ["The zone's boundary is listed only where a wave doubles the cell. The softest mode there has 61% of its kinetic energy on Sc and 39% on O, and moves the atoms mostly perpendicular to c.", "It's calculated as a metal, without LO–TO splitting, so if the real crystal has a gap, the top of each band of modes may be too low.", "The forces are those of its calculated ferromagnetic order at 0 K.", "The remaining notes are on the crystal's structure and ground state.", "The magnetic order is undecided, since the lowest states are too close to rank with confidence.", "The ground state's Fermi level lies about 0.2 eV below a gap of about 4.5 eV, with 1 hole between them for every 19 atoms. The crystal's carriers and moments are those of holes in its anions' p bands. A functional without exact exchange spreads such holes too far, and so can a hybrid on the same symmetric structure. A real crystal would probably trap them, on single anions or in bonds between two, and not be a magnetic metal."]}, "run_times": {"this_property": ["r²SCAN single point, 92 runs (spin-polarised): from 26 s (19 atoms, 8×8×8 k-mesh) to 11 min (38 atoms, 256 k-points) on 16 vCPUs, summing to 5.1 h.", "phonopy, phonon spectrum and thermal properties from given force constants (19 atoms): 2 s on 4 vCPUs (AMD EPYC).", "phonopy, phonon density of states from given force constants (19 atoms): 2 s on 4 vCPUs (AMD EPYC).", "phonopy, phonon dispersion from given force constants (19 atoms): 2 s on 4 vCPUs (AMD EPYC).", "Together these used 81 vCPU-hours."]}}